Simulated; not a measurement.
{"material": "amorphous SiO₂/largely crystalline HfO₂ with an oxide layer of 75% Be and 25% Sr", "family": "dipole layers between amorphous silica and largely crystalline hafnia", "design": {"dopant": "Be", "codopant": "Sr", "share": 25}, "added_cations_1e14_per_cm2": {"Be": 5.44, "Sr": 1.81}, "method": "Learned potentials made this structure. NEP89 quenched the two films, and PET-MAD relaxed them, and then, with every mass set to 25 u, melted the middle of the stack at 5000 K, held it at 3200 K for 4.5 ps, cooled it to 1400 K in 9 ps and then to 100 K, and relaxed it. r²SCAN at 500 eV (PAW, Γ point, dipole correction) then relaxed it for up to 12 steps, towards 0.12 eV/Å. Atoms tagged 0 stayed where the potentials put them, and those tagged 2 moved as one body. The undoped stacks' and crystalline oxides' values were calculated beforehand in the DFT code, with the same PAW files. A threshold shift is the vacuum step of a blank, which is the same stack with a layer of HfO₂, less this stack's.", "check_against_measurements": "This method missed its check: for six elements, differences between mean shifts were 0.32 V off, where 0.25 was allowed and predicting no change gives 0.44. That supports a large change's direction, and not its size. The other quantities are unchecked. No measured shift was compared for Be. Measured with Sr alone, in other stacks: the most negative of five caps of unknown dose (Kirsch et al., Applied Physics Letters, 2008), whose shifts were 0.25 to 0.6 V in size (Sivasubramani et al., VLSI Symposium 2007).", "limits": "There is no silicon channel, gate metal or fixed charge, and the layer was put at the interface by hand. The potentials have no explicit long-range electrostatics. PET-MAD's energies favour large dipoles more than r²SCAN's do, so it probably exaggerates differences between layers. The slab's free faces can set its gap. The melt's height is fixed by an assumed volume for each oxide, which the added thickness mostly repeats.", "note": "This is one small glass. Its step scatters from glass to glass by 0.6 to 1.2 V, depending on the layer, so only the mean of many is a prediction. A state's shares are as the DFT code divides it among the atoms, and another division would give other shares.", "zero_of_the_shifts": "The blank only adds HfO₂ to HfO₂, which should shift nothing, yet its vacuum step lies 0.26 ± 0.05 V from that of the stack with no layer, for an unknown cause. So the zero of these shifts is unsure by about that much, and those from the blank were mostly more negative than the measured ones.", "threshold_shift_of_all_cells_V": {"mean": -0.321, "standard_error": 0.072, "cells": 128, "mean_from_the_stack_with_no_layer": -0.056}, "r2SCAN": {"vacuum_step_hafnia_less_silica_eV": -0.67, "slab_gap_eV": 4.499, "highest_filled_state_shares": {"O": 0.95, "Si": 0.0, "Hf": 0.04, "Sr": 0.0, "Be": 0.0}, "lowest_empty_state_shares": {"O": 0.4, "Si": 0.0, "Hf": 0.59, "Sr": 0.0, "Be": 0.0}, "threshold_shift_V": -0.874, "largest_force_left_eV_per_angstrom": 0.169, "dopants": {"Be": {"effective_coordination_number": 3.03, "oxygen_bond_angstrom": 1.553, "share_of_its_oxygens_on_Si": 0.62, "share_of_its_oxygens_on_Hf": 0.5}, "Sr": {"effective_coordination_number": 5.27, "oxygen_bond_angstrom": 2.495, "share_of_its_oxygens_on_Si": 0.55, "share_of_its_oxygens_on_Hf": 0.73}}, "Si_O_Si_bridges": 41, "oxygens_on_one_Si": 14, "O_O_bonds": 0}, "structure_from_the_learned_potentials": {"cell_angstrom": [10.5, 10.5, 28.0], "elements": "O Si Si Si O O O Si O O O O O O O Si O O Si Si O O Si O O Si O O Si O Si O Si O Si O O O Si O O O O O Si Si O O O Si O O O O Si O O Si O O O O O Si O Si O Si Si Si O O O O O Hf O Hf O O Hf Hf Hf Hf Hf O O O Hf O O O O Hf O Hf O O O O O O O O O O O O O Hf O Hf Hf O Hf Hf O O O O Hf Hf O O O Hf O O Hf O Hf Hf Hf O O O Hf O O O O Hf O O O Sr Be Be Be O O O Be O Be O Be Sr O O", "tags": "1110101001101010110001001000111010000111111011110110101010000101001110101111211111112121212222212212122212221221222111112111222111222211221221211111111111111111", "positions_angstrom": [[1.781, 8.829, 12.834], [7.304, 9.756, 10.315], [2.541, 8.488, 11.455], [6.634, 8.382, 7.487], [6.96, 3.407, 16.898], [3.826, 2.789, 8.802], [8.775, 10.464, 10.31], [9.465, 2.589, 8.254], [0.504, 2.255, 7.791], [4.37, 5.32, 15.577], [1.525, 8.402, 10.185], [0.215, 10.23, 7.748], [5.202, 6.198, 10.509], [9.564, 5.928, 6.067], [6.074, 0.24, 10.731], [0.152, 10.073, 6.113], [1.036, 5.327, 12.554], [8.143, 6.708, 13.069], [8.408, 1.641, 5.818], [4.251, 2.934, 7.262], [5.741, 6.997, 7.488], [5.188, 0.907, 13.056], [5.97, 5.375, 7.409], [7.142, 5.053, 6.346], [7.314, 4.878, 11.483], [5.689, 0.572, 6.08], [8.088, 7.968, 6.943], [10.138, 7.206, 8.378], [0.71, 4.256, 13.781], [9.596, 8.737, 13.291], [6.092, 4.878, 10.398], [8.391, 1.663, 7.452], [3.88, 2.983, 10.391], [6.766, 9.087, 8.929], [2.854, 0.858, 6.125], [1.548, 0.157, 5.453], [4.211, 0.313, 5.41], [0.92, 0.786, 9.966], [0.335, 7.285, 9.824], [4.967, 8.95, 16.881], [5.324, 3.514, 10.849], [7.455, 8.655, 11.518], [2.843, 4.12, 10.973], [4.683, 4.481, 6.963], [8.739, 7.919, 12.186], [6.043, 0.922, 14.476], [4.94, 1.428, 15.536], [9.384, 2.389, 9.867], [3.076, 2.492, 6.2], [5.288, 8.744, 15.286], [1.151, 5.885, 10.0], [6.43, 4.784, 8.845], [9.714, 7.433, 10.976], [9.149, 4.119, 7.858], [7.068, 5.528, 12.943], [2.651, 0.53, 7.736], [3.857, 9.441, 11.404], [9.586, 7.378, 6.844], [9.504, 0.503, 5.419], [8.792, 3.213, 5.419], [6.974, 1.133, 5.229], [3.688, 1.526, 11.071], [6.045, 9.573, 6.574], [4.713, 0.37, 11.59], [5.433, 1.809, 7.116], [8.686, 4.574, 6.364], [10.229, 1.198, 12.263], [9.948, 1.082, 10.706], [2.001, 5.451, 11.285], [1.196, 0.878, 8.369], [1.25, 4.983, 18.079], [10.424, 8.464, 5.947], [1.154, 2.531, 19.024], [2.933, 2.629, 16.978], [10.405, 10.41, 17.334], [1.116, 6.378, 16.471], [10.057, 1.233, 20.956], [2.849, 3.801, 18.624], [4.846, 7.721, 19.061], [1.424, 4.921, 15.086], [4.586, 1.16, 17.579], [9.936, 3.804, 18.461], [9.934, 9.059, 18.683], [6.593, 9.302, 18.566], [6.557, 5.012, 22.344], [10.208, 7.568, 17.23], [4.808, 8.964, 22.709], [4.793, 2.602, 19.008], [4.808, 7.596, 21.238], [3.931, 8.798, 14.44], [3.052, 3.762, 20.758], [6.556, 6.48, 20.95], [10.06, 3.761, 20.762], [10.056, 5.01, 22.347], [3.054, 1.232, 20.953], [8.374, 6.646, 17.486], [4.804, 3.715, 22.709], [1.309, 8.961, 22.71], [7.466, 1.702, 14.606], [10.056, 6.48, 20.954], [2.718, 0.1, 17.45], [1.308, 3.714, 22.721], [1.306, 0.903, 22.771], [8.306, 0.907, 22.77], [9.899, 2.61, 16.775], [8.303, 6.159, 22.768], [6.564, 3.759, 20.761], [4.808, 0.905, 22.763], [9.393, 5.129, 16.526], [4.807, 2.346, 21.238], [6.564, 9.009, 20.755], [1.11, 1.336, 16.779], [1.306, 7.595, 21.236], [1.305, 6.157, 22.768], [8.307, 7.598, 21.236], [4.695, 6.579, 17.128], [8.423, 5.083, 18.93], [8.332, 10.341, 19.099], [6.535, 5.953, 17.566], [1.316, 8.359, 19.175], [10.056, 10.258, 22.342], [3.189, 8.946, 18.59], [1.235, 7.829, 14.909], [6.62, 0.703, 17.624], [3.058, 6.481, 20.954], [6.559, 10.261, 22.34], [10.059, 9.01, 20.754], [8.317, 7.768, 19.197], [8.349, 3.499, 15.461], [8.258, 2.534, 19.084], [1.306, 2.348, 21.245], [8.308, 2.35, 21.243], [3.056, 10.257, 22.34], [8.312, 3.715, 22.72], [6.992, 4.733, 14.356], [5.457, 6.041, 13.04], [3.055, 5.01, 22.345], [6.56, 1.232, 20.951], [4.734, 10.292, 19.049], [4.808, 6.158, 22.771], [8.31, 8.964, 22.712], [6.522, 4.181, 18.625], [3.056, 9.009, 20.753], [2.768, 7.294, 17.201], [1.525, 2.9, 13.422], [8.884, 10.07, 15.34], [2.499, 8.496, 14.288], [4.627, 6.492, 11.825], [0.636, 1.597, 13.464], [3.025, 6.826, 11.676], [7.722, 8.557, 16.972], [4.429, 5.018, 18.419], [7.82, 1.16, 18.513], [6.386, 9.824, 14.718], [5.474, 5.881, 14.676], [0.749, 0.921, 14.886], [0.515, 8.361, 13.651], [3.595, 3.296, 14.689], [5.885, 7.244, 15.319], [9.661, 3.919, 13.966]]}, "structure_after_r2SCAN": {"cell_angstrom": [10.5, 10.5, 28.0], "elements": "O Si Si Si O O O Si O O O O O O O Si O O Si Si O O Si O O Si O O Si O Si O Si O Si O O O Si O O O O O Si Si O O O Si O O O O Si O O Si O O O O O Si O Si O Si Si Si O O O O O Hf O Hf O O Hf Hf Hf Hf Hf O O O Hf O O O O Hf O Hf O O O O O O O O O O O O O Hf O Hf Hf O Hf Hf O O O O Hf Hf O O O Hf O O Hf O Hf Hf Hf O O O Hf O O O O Hf O O O Sr Be Be Be O O O Be O Be O Be Sr O O", "tags": "1110101001101010110001001000111010000111111011110110101010000101001110101111211111112121212222212212122212221221222111112111222111222211221221211111111111111111", "positions_angstrom": [[1.707, 8.717, 12.906], [7.246, 9.709, 10.336], [2.422, 8.359, 11.511], [6.634, 8.382, 7.487], [6.404, 3.42, 16.704], [3.826, 2.789, 8.802], [8.697, 10.422, 10.247], [9.465, 2.589, 8.254], [0.504, 2.255, 7.791], [4.098, 5.306, 15.317], [1.42, 8.309, 10.239], [0.215, 10.23, 7.748], [4.947, 6.044, 10.45], [9.564, 5.928, 6.067], [5.987, 0.138, 10.784], [0.152, 10.073, 6.113], [0.845, 5.104, 12.519], [8.11, 6.627, 13.102], [8.408, 1.641, 5.818], [4.251, 2.934, 7.262], [5.741, 6.997, 7.488], [4.864, 0.72, 13.05], [5.97, 5.375, 7.409], [7.142, 5.053, 6.346], [7.21, 4.944, 11.407], [5.689, 0.572, 6.08], [8.088, 7.968, 6.943], [10.138, 7.206, 8.378], [0.364, 4.064, 13.733], [9.49, 8.726, 13.212], [5.97, 4.824, 10.367], [8.391, 1.663, 7.452], [3.833, 2.901, 10.396], [6.766, 9.087, 8.929], [2.854, 0.858, 6.125], [1.548, 0.157, 5.453], [4.211, 0.313, 5.41], [0.869, 0.755, 9.956], [0.273, 7.178, 9.842], [4.626, 8.544, 16.815], [5.283, 3.424, 10.851], [7.396, 8.563, 11.492], [2.762, 3.987, 11.02], [4.683, 4.481, 6.963], [8.674, 7.823, 12.162], [5.606, 0.712, 14.511], [4.416, 1.169, 15.499], [9.353, 2.364, 9.853], [3.076, 2.492, 6.2], [5.169, 8.365, 15.288], [1.079, 5.77, 9.996], [6.43, 4.784, 8.845], [9.624, 7.281, 10.966], [9.149, 4.119, 7.858], [6.945, 5.546, 12.875], [2.651, 0.53, 7.736], [3.746, 9.287, 11.369], [9.586, 7.378, 6.844], [9.504, 0.503, 5.419], [8.792, 3.213, 5.419], [6.974, 1.133, 5.229], [3.606, 1.405, 10.958], [6.045, 9.573, 6.574], [4.566, 0.231, 11.542], [5.433, 1.809, 7.116], [8.686, 4.574, 6.364], [10.045, 1.069, 12.222], [9.868, 1.022, 10.66], [1.871, 5.299, 11.31], [1.196, 0.878, 8.369], [0.572, 4.764, 18.018], [10.424, 8.464, 5.947], [0.489, 2.274, 18.927], [2.302, 2.382, 16.906], [9.755, 10.272, 17.342], [0.449, 6.19, 16.424], [9.309, 0.986, 20.859], [2.182, 3.556, 18.563], [4.027, 7.463, 19.017], [0.96, 4.756, 15.082], [3.906, 0.909, 17.53], [9.307, 3.613, 18.43], [9.139, 8.842, 18.564], [5.924, 9.099, 18.547], [5.809, 4.765, 22.247], [9.516, 7.382, 17.076], [4.06, 8.717, 22.612], [4.038, 2.346, 18.953], [4.06, 7.349, 21.141], [3.818, 8.126, 14.45], [2.304, 3.514, 20.662], [5.808, 6.232, 20.853], [9.312, 3.514, 20.664], [9.308, 4.763, 22.25], [2.307, 0.985, 20.856], [7.597, 6.545, 17.149], [4.056, 3.468, 22.612], [0.561, 8.713, 22.613], [7.004, 1.524, 14.627], [9.308, 6.233, 20.857], [2.078, -0.192, 17.315], [0.561, 3.467, 22.624], [0.558, 0.656, 22.674], [7.558, 0.66, 22.673], [9.321, 2.493, 16.708], [7.555, 5.911, 22.671], [5.816, 3.512, 20.664], [4.06, 0.658, 22.666], [8.78, 5.076, 16.257], [4.059, 2.099, 21.14], [5.816, 8.762, 20.658], [0.522, 1.132, 16.789], [0.558, 7.348, 21.139], [0.558, 5.91, 22.671], [7.559, 7.35, 21.139], [4.061, 6.342, 17.044], [7.829, 4.913, 18.687], [7.623, 10.175, 19.129], [5.825, 5.918, 17.834], [0.548, 8.069, 19.067], [9.309, 10.01, 22.244], [2.422, 8.664, 18.543], [0.953, 7.636, 14.881], [5.919, 0.521, 17.614], [2.31, 6.234, 20.857], [5.811, 10.014, 22.243], [9.311, 8.763, 20.657], [7.554, 7.525, 19.063], [7.931, 3.367, 15.356], [7.529, 2.362, 18.97], [0.558, 2.101, 21.148], [7.561, 2.103, 21.146], [2.308, 10.01, 22.243], [7.564, 3.468, 22.623], [6.678, 4.633, 14.191], [5.408, 6.203, 12.969], [2.308, 4.762, 22.248], [5.812, 0.984, 20.854], [4.022, 10.004, 18.935], [4.06, 5.91, 22.674], [7.562, 8.717, 22.614], [5.968, 3.998, 18.512], [2.308, 8.762, 20.656], [2.146, 7.032, 17.16], [1.224, 2.71, 13.487], [8.508, 9.94, 15.22], [2.336, 8.084, 14.317], [4.482, 6.445, 11.787], [0.305, 1.441, 13.493], [2.863, 6.69, 11.739], [7.331, 8.613, 16.976], [3.726, 4.7, 18.115], [7.122, 0.953, 18.469], [6.024, 9.619, 14.7], [5.381, 5.724, 14.593], [0.207, 0.741, 14.884], [0.374, 8.374, 13.675], [3.216, 3.196, 14.778], [6.049, 6.968, 15.395], [9.304, 3.711, 13.834]]}, "run_times": ["melt and quench of 2 cells with the learned potential PET-MAD, 64 runs (160 atoms): 2,404 to 5,234 s each on 4 vCPUs (AMD EPYC, Intel Xeon).", "r²SCAN relaxation, 128 runs (160 atoms): 104 to 851 s each on 16 vCPUs (AMD EPYC, Intel Xeon).", "HSE06 single point, 4 runs (160 atoms): 372 to 573 s each on 16 vCPUs (AMD EPYC, Intel Xeon)."]}